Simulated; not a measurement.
{"material": "amorphous SiO₂/largely crystalline HfO₂ with an oxide layer of 75% Sr and 25% Nd", "family": "dipole layers between amorphous silica and largely crystalline hafnia", "design": {"dopant": "Nd", "codopant": "Sr", "share": 75}, "added_cations_1e14_per_cm2": {"Nd": 1.81, "Sr": 5.44}, "method": "Learned potentials made this structure. NEP89 quenched the two films, and PET-MAD relaxed them, and then, with every mass set to 25 u, melted the middle of the stack at 5000 K, held it at 3200 K for 4.5 ps, cooled it to 1400 K in 9 ps and then to 100 K, and relaxed it. r²SCAN in our DFT code at 500 eV (PAW, Γ point, dipole correction) then relaxed it for up to 12 steps, towards 0.12 eV/Å. Atoms tagged 0 stayed where the potentials put them, and those tagged 2 moved as one body. The undoped stacks' and crystalline oxides' values were calculated beforehand in our DFT code, with the same PAW files. A threshold shift is the vacuum step of a blank, which is the same stack with a layer of HfO₂, less this stack's. The learned potential is poor for open 4f shells, so it melted La in place of Nd, and only the DFT relaxation tells the two apart. There Nd is trivalent, with its 4f electrons held in the core, so their levels are left out of the gap.", "check_against_measurements": "This method missed its check: for six elements, differences between mean shifts were 0.32 V off, where 0.25 was allowed and predicting no change gives 0.44. That supports a large change's direction, and not its size. The other quantities are unchecked. No measured shift was compared for Nd. Measured with Sr alone, in other stacks: the most negative of five caps of unknown dose (Kirsch et al., Applied Physics Letters, 2008), whose shifts were 0.25 to 0.6 V in size (Sivasubramani et al., VLSI Symposium 2007).", "limits": "There is no silicon channel, gate metal or fixed charge, and the layer was put at the interface by hand. The potentials have no explicit long-range electrostatics. PET-MAD's energies favour large dipoles more than r²SCAN's do, so it probably exaggerates differences between layers. The slab's free faces can set its gap. The melt's height is fixed by an assumed volume for each oxide, which the added thickness mostly repeats.", "note": "This is one small glass. Its step scatters from glass to glass by 0.6 to 1.2 V, depending on the layer, so only the mean of many is a prediction. A state's shares are as our DFT code divides it among the atoms, and another division would give other shares.", "caution": "Some of these results are doubtful; see the notes after them.", "zero_of_the_shifts": "The blank only adds HfO₂ to HfO₂, which should shift nothing, yet its vacuum step lies 0.26 ± 0.05 V from that of the stack with no layer, for an unknown cause. So the zero of these shifts is unsure by about that much, and those from the blank were mostly more negative than the measured ones.", "threshold_shift_of_all_cells_V": {"mean": -0.955, "standard_error": 0.083, "cells": 128, "mean_from_the_stack_with_no_layer": -0.69}, "r2SCAN": {"vacuum_step_hafnia_less_silica_eV": -1.739, "slab_gap_eV": 3.143, "highest_filled_state_shares": {"O": 0.94, "Si": 0.04, "Hf": 0.0, "Sr": 0.02, "Nd": 0.0}, "lowest_empty_state_shares": {"O": 0.45, "Si": 0.0, "Hf": 0.52, "Sr": 0.02, "Nd": 0.01}, "threshold_shift_V": 0.169, "largest_force_left_eV_per_angstrom": 0.086, "dopants": {"Nd": {"effective_coordination_number": 5.43, "oxygen_bond_angstrom": 2.391, "share_of_its_oxygens_on_Si": 0.33, "share_of_its_oxygens_on_Hf": 0.75}, "Sr": {"effective_coordination_number": 5.3, "oxygen_bond_angstrom": 2.545, "share_of_its_oxygens_on_Si": 0.42, "share_of_its_oxygens_on_Hf": 0.58}}, "Si_O_Si_bridges": 44, "oxygens_on_one_Si": 8, "O_O_bonds": 0}, "structure_from_the_learned_potentials": {"cell_angstrom": [10.5, 10.5, 29.0], "elements": "O Si Si O O Si Si O O Si O O O O O O Si Si O O O O O Si O O O O O Si O O Si Si Si O O O O O Si O Si O O Si O Si O O O O O O Si Si Si O Si O Si O O O O O Si Si Si O O O O O O O Hf O O Hf Hf O Hf O Hf O O Hf O O O Hf O O Hf O Hf O O Hf O O O O Hf O O O Hf Hf O O O Hf O Hf O Hf O O O Hf O Hf O Hf O O O Hf O O Hf O O Hf O Hf O O O Hf O O O Sr O O Sr Sr O O Sr O Nd Sr O O O Nd Sr", "tags": "01110110100100100000110011110000010110001101001101000110001101001101100012212112121121211212222111121122221221122221211121122112121112212211212211111111111111111", "positions_angstrom": [[3.617, 1.126, 7.247], [0.384, 0.278, 11.504], [7.064, 0.734, 11.332], [7.703, 0.81, 9.839], [2.63, 7.328, 5.42], [8.82, 7.859, 14.814], [4.66, 2.272, 10.794], [6.095, 4.151, 5.657], [10.391, 8.014, 15.069], [1.507, 3.139, 6.043], [9.418, 0.23, 5.874], [1.969, 10.236, 11.472], [2.141, 4.634, 5.804], [0.182, 6.115, 5.866], [5.966, 2.885, 10.024], [10.441, 2.784, 5.71], [6.279, 2.517, 5.847], [1.749, 6.162, 6.196], [7.219, 9.412, 6.726], [8.988, 1.961, 7.797], [4.316, 3.568, 11.761], [7.829, 1.716, 12.325], [2.459, 2.173, 5.146], [8.832, 9.543, 6.826], [0.982, 5.466, 13.27], [2.122, 7.796, 12.382], [8.489, 7.482, 10.597], [1.916, 8.325, 9.791], [9.32, 8.074, 6.43], [2.61, 7.685, 8.516], [4.846, 8.746, 6.187], [6.202, 2.205, 7.446], [6.778, 5.261, 6.648], [4.323, 5.279, 11.728], [9.443, 6.507, 6.802], [10.34, 1.053, 10.132], [2.797, 5.581, 11.246], [1.699, 2.822, 7.638], [9.465, 6.393, 8.433], [7.808, 2.2, 5.396], [8.586, 8.567, 11.774], [5.393, 6.222, 10.8], [3.26, 8.761, 5.963], [8.957, 4.762, 10.61], [5.09, 1.649, 5.131], [9.194, 1.832, 6.172], [3.357, 1.782, 9.865], [2.605, 8.776, 11.168], [9.324, 9.931, 8.325], [4.248, 8.579, 10.895], [3.969, 6.852, 8.829], [2.619, 8.9, 7.441], [6.53, 4.688, 8.147], [7.293, 9.624, 11.83], [1.495, 6.28, 11.984], [3.077, 2.262, 8.274], [6.088, 8.315, 7.093], [6.265, 6.781, 6.603], [9.422, 6.173, 10.086], [0.326, 1.211, 12.784], [3.602, 1.123, 5.616], [0.376, 6.466, 10.834], [8.343, 5.433, 6.303], [1.749, 6.509, 7.804], [5.406, 0.966, 11.442], [9.949, 9.437, 11.715], [5.746, 3.326, 8.524], [9.109, 0.874, 9.036], [5.035, 7.519, 9.836], [5.972, 8.356, 8.726], [3.092, 10.142, 5.113], [4.138, 3.494, 8.374], [5.202, 7.266, 16.055], [0.287, 7.917, 21.863], [0.336, 9.668, 23.818], [4.972, 6.055, 18.52], [1.702, 9.667, 22.343], [1.576, 7.919, 18.12], [1.55, 9.674, 20.249], [6.951, 2.66, 22.362], [0.328, 7.799, 19.688], [5.54, 0.915, 21.873], [6.754, 6.221, 16.837], [3.841, 0.757, 19.031], [9.542, 4.411, 23.454], [7.086, 7.852, 18.091], [8.395, 9.664, 23.883], [0.211, 4.649, 19.73], [0.421, 3.983, 17.868], [8.062, 4.41, 22.075], [0.314, 3.4, 15.225], [6.951, 6.161, 22.361], [3.138, 9.665, 23.878], [8.396, 6.164, 23.883], [1.702, 2.666, 22.341], [2.713, 5.613, 16.415], [3.644, 7.137, 17.269], [7.827, 8.995, 15.382], [9.198, 1.598, 18.593], [6.954, 9.662, 22.357], [1.237, 0.771, 18.053], [4.087, 8.41, 19.015], [5.581, 2.66, 23.834], [5.535, 4.41, 21.875], [1.701, 6.167, 22.343], [2.817, 7.917, 22.059], [6.81, 6.197, 20.343], [8.065, 7.912, 22.07], [9.541, 7.913, 23.453], [5.983, 4.494, 19.625], [6.575, 9.773, 20.1], [5.536, 7.906, 21.875], [8.395, 2.66, 23.887], [9.543, 0.913, 23.452], [5.582, 6.158, 23.834], [9.999, 2.343, 16.693], [0.285, 4.415, 21.862], [5.693, 1.069, 19.575], [5.807, 4.652, 15.977], [5.564, 2.098, 15.366], [0.338, 2.666, 23.819], [4.567, 0.404, 16.01], [6.766, 2.671, 20.269], [4.284, 4.414, 23.456], [5.58, 9.662, 23.824], [2.598, 9.77, 18.484], [9.641, 6.262, 19.294], [2.819, 0.914, 22.057], [8.216, 2.761, 16.04], [4.284, 7.913, 23.456], [5.033, 3.081, 18.467], [7.291, 4.615, 18.121], [0.125, 0.858, 19.724], [2.815, 4.419, 22.059], [0.337, 6.164, 23.82], [6.46, 3.026, 16.868], [0.29, 0.92, 21.861], [4.285, 0.913, 23.454], [2.956, 1.486, 15.796], [1.174, 2.684, 20.176], [8.068, 0.912, 22.067], [5.87, 7.864, 19.665], [3.138, 2.665, 23.87], [3.138, 6.167, 23.875], [6.256, 0.789, 17.594], [9.738, 3.418, 12.408], [3.31, 9.257, 16.623], [8.34, 6.437, 15.549], [7.559, 0.792, 14.455], [5.653, 7.913, 13.653], [4.616, 5.696, 13.23], [5.168, 10.065, 14.44], [1.215, 10.315, 14.747], [1.547, 6.031, 20.209], [8.306, 9.879, 17.594], [3.916, 3.873, 14.651], [8.421, 7.75, 13.197], [9.671, 9.452, 19.393], [9.77, 0.522, 15.955], [0.511, 5.611, 15.684], [2.665, 2.805, 18.013]]}, "structure_after_r2SCAN": {"cell_angstrom": [10.5, 10.5, 29.0], "elements": "O Si Si O O Si Si O O Si O O O O O O Si Si O O O O O Si O O O O O Si O O Si Si Si O O O O O Si O Si O O Si O Si O O O O O O Si Si Si O Si O Si O O O O O Si Si Si O O O O O O O Hf O O Hf Hf O Hf O Hf O O Hf O O O Hf O O Hf O Hf O O Hf O O O O Hf O O O Hf Hf O O O Hf O Hf O Hf O O O Hf O Hf O Hf O O O Hf O O Hf O O Hf O Hf O O O Hf O O O Sr O O Sr Sr O O Sr O Nd Sr O O O Nd Sr", "tags": "01110110100100100000110011110000010110001101001101000110001101001101100012212112121121211212222111121122221221122221211121122112121112212211212211111111111111111", "positions_angstrom": [[3.617, 1.126, 7.247], [0.307, 0.298, 11.501], [6.991, 0.75, 11.223], [7.623, 0.814, 9.736], [2.63, 7.328, 5.42], [8.421, 7.959, 14.726], [4.612, 2.312, 10.783], [6.095, 4.151, 5.657], [9.991, 8.071, 15.036], [1.507, 3.139, 6.043], [9.418, 0.23, 5.874], [1.878, 10.248, 11.404], [2.141, 4.634, 5.804], [0.182, 6.115, 5.866], [5.944, 2.896, 10.03], [10.441, 2.784, 5.71], [6.279, 2.517, 5.847], [1.749, 6.162, 6.196], [7.219, 9.412, 6.726], [8.988, 1.961, 7.797], [4.262, 3.633, 11.708], [7.775, 1.698, 12.23], [2.459, 2.173, 5.146], [8.832, 9.543, 6.826], [1.081, 5.493, 13.274], [2.118, 7.817, 12.349], [8.448, 7.555, 10.512], [1.874, 8.306, 9.773], [9.32, 8.074, 6.43], [2.61, 7.685, 8.516], [4.846, 8.746, 6.187], [6.202, 2.205, 7.446], [6.778, 5.261, 6.648], [4.264, 5.336, 11.656], [9.443, 6.507, 6.802], [10.26, 1.066, 10.135], [2.741, 5.611, 11.12], [1.699, 2.822, 7.638], [9.465, 6.393, 8.433], [7.808, 2.2, 5.396], [8.463, 8.611, 11.712], [5.384, 6.261, 10.785], [3.26, 8.761, 5.963], [8.85, 4.831, 10.622], [5.09, 1.649, 5.131], [9.194, 1.832, 6.172], [3.317, 1.799, 9.864], [2.552, 8.811, 11.131], [9.324, 9.931, 8.325], [4.203, 8.617, 10.857], [3.969, 6.852, 8.829], [2.619, 8.9, 7.441], [6.53, 4.688, 8.147], [7.16, 9.645, 11.696], [1.49, 6.308, 11.944], [3.077, 2.262, 8.274], [6.088, 8.315, 7.093], [6.265, 6.781, 6.603], [9.366, 6.212, 10.082], [0.295, 1.261, 12.755], [3.602, 1.123, 5.616], [0.299, 6.501, 10.881], [8.343, 5.433, 6.303], [1.749, 6.509, 7.804], [5.346, 0.997, 11.423], [9.835, 9.486, 11.771], [5.746, 3.326, 8.524], [9.069, 0.872, 9.017], [5.025, 7.546, 9.822], [5.972, 8.356, 8.726], [3.092, 10.142, 5.113], [4.138, 3.494, 8.374], [4.676, 7.503, 15.853], [-0.271, 8.15, 21.592], [-0.223, 9.901, 23.547], [4.449, 6.293, 18.288], [1.143, 9.899, 22.072], [1.07, 8.145, 17.885], [0.994, 9.893, 19.987], [6.392, 2.892, 22.091], [-0.219, 8.03, 19.414], [4.981, 1.147, 21.602], [6.225, 6.43, 16.625], [3.274, 0.997, 18.866], [8.984, 4.643, 23.183], [6.572, 8.09, 17.85], [7.836, 9.897, 23.613], [-0.344, 4.882, 19.46], [-0.144, 4.226, 17.576], [7.503, 4.642, 21.804], [-0.333, 3.569, 14.93], [6.392, 6.393, 22.09], [2.579, 9.897, 23.607], [7.838, 6.397, 23.612], [1.143, 2.898, 22.07], [2.204, 5.762, 16.294], [3.118, 7.355, 17.047], [7.414, 9.125, 15.204], [8.625, 1.825, 18.372], [6.395, 9.894, 22.086], [0.69, 0.991, 17.786], [3.581, 8.66, 18.75], [5.022, 2.893, 23.563], [4.976, 4.642, 21.604], [1.142, 6.399, 22.072], [2.258, 8.15, 21.788], [6.274, 6.424, 20.082], [7.506, 8.144, 21.799], [8.982, 8.145, 23.182], [5.448, 4.722, 19.372], [6.06, 10.012, 19.835], [4.978, 8.138, 21.604], [7.837, 2.892, 23.616], [8.984, 1.146, 23.181], [5.023, 6.391, 23.563], [9.426, 2.542, 16.456], [-0.274, 4.648, 21.591], [5.139, 1.301, 19.33], [5.259, 4.894, 15.755], [5.004, 2.324, 15.112], [-0.221, 2.898, 23.548], [4.052, 0.627, 15.78], [6.222, 2.894, 20.014], [3.725, 4.646, 23.185], [5.021, 9.895, 23.554], [2.079, 10.004, 18.257], [9.095, 6.494, 19.053], [2.26, 1.147, 21.786], [7.631, 2.913, 15.835], [3.725, 8.146, 23.185], [4.496, 3.284, 18.231], [6.759, 4.821, 17.889], [-0.429, 1.079, 19.453], [2.256, 4.651, 21.789], [-0.222, 6.397, 23.549], [5.878, 3.264, 16.61], [-0.269, 1.152, 21.591], [3.726, 1.145, 23.183], [2.435, 1.724, 15.631], [0.617, 2.917, 19.903], [7.509, 1.145, 21.796], [5.354, 8.1, 19.411], [2.58, 2.898, 23.599], [2.58, 6.4, 23.604], [5.684, 0.951, 17.336], [9.587, 3.389, 12.372], [2.754, 9.502, 16.382], [7.889, 6.556, 15.437], [7.01, 0.964, 14.301], [5.296, 8.091, 13.48], [4.423, 5.818, 13.152], [4.711, 10.238, 14.259], [0.736, 10.396, 14.801], [1.003, 6.247, 19.936], [7.706, 10.116, 17.392], [3.309, 4.103, 14.42], [8.175, 7.784, 13.099], [9.128, 9.676, 19.098], [9.18, 0.697, 15.789], [0.09, 5.74, 15.477], [2.123, 3.042, 17.769]]}, "notes_on_the_results": {"known_limit": "Where our DFT code holds a lanthanide's 4f shell in the core, it uses pslibrary's PAW files with an added f projector. That projector was set by agreement with VASP, so a repeat in VASP isn't wholly independent. "}, "run_times": ["melt and quench of 2 cells with the learned potential PET-MAD, 64 runs (161 atoms): 1,930 to 5,712 s each on 4 vCPUs (AMD EPYC, Intel Xeon).", "r²SCAN relaxation in our DFT code, 128 runs (161 atoms): 146 to 1,354 s each on 16 vCPUs (AMD EPYC, Intel Xeon).", "HSE06 single point in our DFT code, 4 runs (161 atoms): 535 to 1,103 s each on 16 vCPUs (AMD EPYC, Intel Xeon)."]}